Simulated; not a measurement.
{"property": "migration barrier of a dopant or an impurity", "host": "Al2O3", "host_structure": "corundum", "guest": "Li", "defect": "interstitial Li", "charge": 1, "unpaired_electrons": 0, "choice_of_charge": "Only this charge was tried. It needn't be the stable one at a given Fermi level.", "definition": "The highest point of the lowest path that was found on which the guest can travel without end in at least one direction, counted from the defect's lowest form (a form is a relaxed local minimum), at a fixed charge and spin. As for diffusion in equilibrium, the path needn't pass through that form, though a guest that starts there has to get out of it first. The guest may take a host atom's site while that atom stays beside it (within 3.3 Å for the lowest form, unless the path has a lower one, and about 4.7 Å on the way, or 0.3 Å more in the larger cell). It leaves out the energy to form the defect, and any trapping at others.", "method": "Plane-wave PAW DFT in our DFT code, on the host's r²SCAN lattice, with the supercell fixed and all atoms free. Forms were relaxed from many starts and joined by climbing-image elastic bands, in r²SCAN at 420 eV, in 80 sites with one mean-value k-point. The search then went on from its low forms and hops in 270 sites with the Γ point. In all it took 82 relaxations and 48 bands in r²SCAN. r²SCAN's barrier is from single points on the deciding structures, at 520 eV with one mean-value k-point. HSE06's adds to each of those the change from r²SCAN to HSE06 in the 80-site cell, where both relaxed the forms and the bands. HSE06 had no search of its own. The barrier has no spin polarisation. Single points at 420 eV, with the searches' k-points, then tested the lowest form and the highest saddle against r²SCAN's triplet and, if that lay under 2.5 eV above, against a start with opposite spins. Warnings about magnetism can come from those. A charged cell has a uniform background, and no correction, which would nearly cancel in a barrier. There is no zero-point, thermal, spin–orbit or added dispersion term.", "known_errors": "Against measured barriers of interstitials, r²SCAN missed 13 in covalent semiconductors, mostly silicon, by 0.11 eV on average (at worst 0.75 too low); 5 of H, Li and He in TiO₂, SnO₂ and In₂O₃ by 0.42 eV on average (at worst 1.15 too low); and 10 loosely measured ones, most in nitrides, by 0.43 eV on average (at worst 1.15 too low). HSE06 did about as well. None was of a halogen or in HfO₂, ZrO₂ or Al₂O₃, and a measured barrier can include trapping or be along a harder direction. The search can miss a lower form or path. A second one, with other random starts and twice the effort, moved 3 of 97 barriers by over 0.1 eV. VASP, on the same structures, came within 0.02 eV of 18 r²SCAN barriers of closed-shell defects in hosts with a gap, on average, and 0.11 at worst.", "migration_barrier_eV": {"r2SCAN": 2.6, "HSE06": 2.5}, "r2SCAN_barrier_is_for_travel": "within the (0 0 1) plane", "directions": {"about": "These are r²SCAN's as relaxed, and those by extent count from form A. Directions and planes are in the conventional cell, and stand for their equivalents, which together may span more dimensions than one path does. All but the lowest had a lighter search, and so are upper bounds.", "r2SCAN_barriers_by_extent_of_travel_eV": {"within the (0 0 1) plane": 2.6, "in all three dimensions": 2.64}}, "path": {"about": "Structures and energies here are r²SCAN's as relaxed, before the final single points, and energies count from form A. A letter stands for all of a form's copies by symmetry, and a hop may be taken either way. Up to five of the lowest forms are listed, with those on the path. Other atoms than those named may lie well off their sites.", "forms": {"A": {"r2SCAN_energy_eV": 0.0, "is": "Li between the sites. Nearest to the guest are 6 O at 1.93 to 1.94 Å and 2 Al at 2.14 to 2.15 Å."}, "B": {"r2SCAN_energy_eV": 1.32, "is": "Li 0.4 Å from a site of Al, with a displaced Al atom 2.2 Å from it. Nearest to the guest are 3 O at 1.83 Å, 3 O at 2.10 Å and 2 Al at 2.18 to 2.24 Å."}, "C": {"r2SCAN_energy_eV": 1.96, "is": "Li between the sites. Nearest to the guest are 6 O at 1.85 to 2.07 Å and 2 Al at 2.15 to 2.17 Å."}, "D": {"r2SCAN_energy_eV": 2.51, "is": "Li 0.4 Å from a site of Al, with a displaced Al atom 2.2 Å from it. Nearest to the guest are 6 O at 1.79 to 2.11 Å and 1 Al at 2.20 Å."}, "E": {"r2SCAN_energy_eV": 2.84, "is": "Li on a site of Al, with a displaced Al atom 2.8 Å from it. Nearest to the guest are 5 O at 1.83 to 2.20 Å."}}, "hops": [{"hop": 1, "between": ["A", "C"], "largest_moves": "Al by 1.4 Å", "r2SCAN_energies_along_it_eV": [0.0, 0.58, 1.67, 2.08, 1.96]}, {"hop": 2, "between": ["C", "B"], "largest_moves": "Li by 2.6 Å", "r2SCAN_energies_along_it_eV": [1.96, 2.23, 2.6, 2.45, 2.13, 1.58, 1.32], "is_the_highest": true}], "a_sequence_of_hops_that_repeats": [1, 2, 2, 1], "at_the_highest_saddle": "Nearest to the guest are 2 O at 1.64 to 1.65 Å and 1 O at 1.93 Å."}, "r2SCAN_as_relaxed_by_sites_in_the_supercell_eV": {"80": 2.49, "270": 2.6, "80, for the larger cell's form and saddle": 2.49}, "structures": {"about": "The cells are the host's r²SCAN ones. The atoms are those within 4.5 Å of the guest, in Å from it, as r²SCAN relaxed them. The saddle needn't lie beside the lowest form.", "space_group": "R-3c (167)", "conventional_cell_ang": [[4.759, 0.0, 0.0], [-2.379, 4.121, 0.0], [0.0, 0.0, 12.995]], "supercell_ang": [[-7.138, -12.364, 0.0], [-7.138, 12.364, 0.0], [0.0, -8.242, -12.995]], "lowest_form": ["Li 0.00 0.00 0.00", "O -1.59 -0.09 -1.09", "O -0.87 1.34 1.09", "O -0.71 -1.43 1.09", "O 0.72 1.43 -1.09", "O 0.88 -1.34 -1.09", "O 1.60 0.09 1.09", "Al 0.00 0.00 2.14", "Al 0.00 0.00 -2.15", "Al -2.39 1.38 -0.25", "Al -2.39 -1.39 0.25", "Al 0.00 2.77 0.25", "Al 0.01 -2.77 -0.25", "Al 2.40 1.38 -0.25", "Al 2.40 -1.38 0.25", "O -3.09 0.11 1.08", "O -1.45 2.74 -1.08", "O -1.64 -2.63 -1.08", "O 1.65 2.62 1.08", "O 1.45 -2.74 1.08", "O 3.10 -0.12 -1.08", "O -1.46 0.01 3.30", "O -0.72 1.28 -3.30", "O -0.74 -1.26 -3.30", "O 0.75 1.26 3.30", "O 0.72 -1.28 3.30", "O 1.47 -0.02 -3.30", "Al -2.39 1.38 2.41", "Al -2.38 -1.38 -2.42", "Al 0.00 2.76 -2.42", "Al 0.01 -2.76 2.42", "Al 2.39 1.38 2.42", "Al 2.39 -1.38 -2.42", "O -3.09 2.63 1.08", "O -3.82 -1.37 -1.08", "O -0.73 -3.99 1.08", "O 0.73 3.99 -1.08", "O 3.10 -2.63 -1.08", "O 3.83 1.36 1.08", "O -4.03 1.48 -1.09", "O -3.29 -2.75 1.08", "O -0.73 4.23 1.08", "O 0.74 -4.23 -1.08", "O 3.30 2.75 -1.09", "O 4.04 -1.48 1.08"], "highest_saddle": ["Li 0.00 0.00 0.00", "O 1.17 -0.25 1.13", "O -0.67 -0.24 -1.49", "O -1.31 1.17 0.81", "O -1.24 -1.54 0.93", "Al -2.23 -0.32 0.06", "Al 0.33 1.18 1.89", "O 1.85 0.99 -1.28", "Al 0.26 1.21 -2.24", "Al 2.63 -0.28 0.08", "Al 0.27 -1.68 -2.03", "Al 0.29 -1.63 2.08", "O 1.92 -1.52 -1.35", "O 1.19 2.51 0.90", "O -0.47 2.61 -1.32", "O -0.44 -0.11 3.09", "O 1.04 -2.92 0.98", "O -2.85 1.00 -1.30", "Al -2.11 2.48 -0.46", "Al -2.16 -0.19 -2.65", "O -0.52 -3.13 -1.36", "O -2.87 -1.51 -1.31", "O 0.97 -0.26 -3.41", "Al 2.64 2.48 -0.44", "O 3.39 1.25 0.86", "Al 2.70 -0.25 -2.61", "O 1.75 1.21 3.14", "Al 0.27 3.87 0.03", "O -1.19 1.14 -3.53", "O -0.48 2.41 3.06", "O -3.83 -0.36 0.87", "Al -2.12 2.50 2.19", "Al -2.10 -2.95 1.70", "O -1.28 -1.71 -3.41", "O 3.58 -1.64 0.86", "O 1.93 -1.74 3.08", "O -1.38 3.74 0.87", "Al 0.29 -4.24 0.07", "Al 2.67 2.52 2.21", "O 4.09 -0.25 -1.29", "O -0.67 -2.98 3.04", "Al -2.20 -3.04 -2.13", "O 0.99 2.38 -3.50", "Al 2.65 -3.00 1.74", "Al -2.10 -0.25 3.87", "O -3.55 2.48 0.86", "O 1.71 3.86 -1.30", "O -3.03 1.12 3.02"]}, "warnings_in_any_run_including_those_set_aside": {"cutoff_below_recommended": "The cutoff of 420 eV is below the recommended 500 eV.", "neb_end_point": "The last end point is at least 1.214 eV higher than another geometry on the same side of the energy maximum, so the barrier from this end point is underestimated.", "lost_moment": "An atom or the cell lost its initial magnetic moment."}, "run_times": ["a first look at one charge, with several r²SCAN relaxations side by side, in our DFT code (81 atoms): 105 s on 16 vCPUs (AMD EPYC).", "a stretch of the search, which is many r²SCAN relaxations and elastic bands, in our DFT code, 3 runs (81 to 271 atoms): 328 to 2,224 s each on 16 vCPUs (AMD EPYC).", "r²SCAN single point, in our DFT code, 2 runs (81 atoms): 13 s each on 16 vCPUs (AMD EPYC).", "r²SCAN single point, at the higher cutoff and on the finer mesh, in our DFT code, 3 runs (271 atoms): 32 to 37 s each on 16 vCPUs (AMD EPYC).", "relaxations in r²SCAN and then in HSE06, in our DFT code (81 atoms): 46 s on 16 vCPUs (AMD EPYC).", "elastic bands in r²SCAN and then in HSE06, with their ends' relaxations, in our DFT code, 2 runs (81 atoms): 174 to 227 s each on 16 vCPUs (AMD EPYC).", "HSE06 single point, in our DFT code (81 atoms): 25 s on 16 vCPUs (AMD EPYC).", "r²SCAN single points that test a closed shell against spin-polarised states, in our DFT code, 3 runs (81 to 271 atoms): 37 to 100 s each on 16 vCPUs (AMD EPYC)."]}